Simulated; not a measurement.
{"formula": "Mn2ZnAs2", "space_group": "P2/c", "property": "relaxed structure and ground state", "method": {"name": "r²SCAN+D3", "program": "dft", "in_general": "The crystal is relaxed with density functional theory in a plane-wave PAW code, using r²SCAN+D3, with spin. That is r²SCAN, a meta-GGA functional, with the D3(BJ) correction for dispersion forces. DFT starts from a learned potential's guess (PET-MAD or PET-OMat) where that lies near the starting structure, and from the starting structure too where the guess goes far. A few collinear magnetic orders are tried wherever a moment survives, and the relaxation keeps the starting symmetry unless such an order lowers it. All this is at 0 K, for perfectly ordered crystals, without zero-point energy, spin–orbit coupling or a Hubbard U. D3 adds an attraction between pairs of atoms, whose strength goes by their elements and their numbers of neighbours. It is used with Becke–Johnson damping and without its three-body term. D4 has one, but its pair terms differ too, since they depend on charges and have other fitted numbers. In the binding between layers, chains or molecules, that difference outweighed the triples in about half of 38 crystals that we compared. For some elements the pairs' strength can change abruptly with the number of neighbours, which put steps of up to 75 meV per atom in the energies of their measured crystals as we scaled the cells. Such steps turned up with Cr, Mn, Fe, Co, Ni, Ge, Mo, Tc, Ru, Pd, In, Sn, W, Re, Tl and Pb, though seldom with some of them.", "caveats": ["In our tests, without D3, r²SCAN made most magnetic metals' net moments too large, a few by over half. A weak moment can be several times too large, and even a large one may not be real.", "This follows a structure of 1991, with all the Zn in octahedra. The real crystal may have Zn and Mn mixed."]}, "notes": ["In our tests, without D3, r²SCAN made most magnetic metals' net moments too large, a few by over half. A weak moment can be several times too large, and even a large one may not be real.", "The dispersion term of r²SCAN+D3 can change abruptly with an atom's number of neighbours. As we scaled measured crystals' cells, this put steps of up to 75 meV per atom in the energies of some with Mn. We didn't check this crystal or its elements' references for such a step. One could make its cell and energy wrong."], "caution": "Some of these results are doubtful; see the notes after them.", "structure": {"cell": {"a": 6.529, "b": 4.469, "c": 6.731, "beta": 99.47}, "sites": [["Mn", "4g", 0.3713, 0.2478, 0.4162], ["Zn", "2e", 0, 0.9965, 0.25], ["As", "4g", 0.2387, 0.2565, 0.0305]], "relaxed_in": "r²SCAN+D3", "starting_structure": "a calculated one from the Materials Project", "before_relaxation": {"space_group": "P-3m1", "cell": {"a": 3.958, "c": 6.418}, "sites": [["Mn", "2d", "1/3", "2/3", 0.3775], ["Zn", "1a", 0, 0, 0], ["As", "2d", "1/3", "2/3", 0.7563]]}}, "values": {"volume_Å3_per_atom": 19.37, "density_g_per_cm3": 5.57, "formation_energy_eV_per_atom": -0.333, "band_gap_eV": 0.0, "magnetic_order": "antiferromagnetic", "net_spin_moment_μB_per_formula_unit": 0.0, "largest_atomic_spin_moment_μB": 3.96}, "notes_on_the_results": {"notes": ["Relaxed Mn₂ZnAs₂: space group P2/c, 10 atoms in the primitive cell, 19.37 Å³ per atom, 5.57 g/cm³", "The crystal began in space group P-3m1 with 5 atoms in the primitive cell, and lost some of that symmetry.", "Neighbours: Mn has 4 As at 2.51 to 2.60 Å, 1 Zn at 2.74 Å and 3 Mn (1 at 2.89, 1 at 2.92 and 1 at 3.01 Å) [MnAs₄ tetrahedron, angles 102 to 122°]. Zn has 4 As (2 at 2.51 and 2 at 2.59 Å) and 2 Mn at 2.74 Å [ZnAs₄ tetrahedron, angles 97 to 127°]. As has 2 Zn at 2.51 and 2.59 Å and 4 Mn at 2.51 to 2.60 Å. The shortest Zn–Zn distance is 3.37 Å.", "Formation energy: −0.333 eV per atom, from antiferromagnetic δ-Mn (space group Im-3m, not its usual form), hcp Zn (space group P6_3/mmc) and grey As (space group R-3m).", "D3's coefficients for Mn aren't steady in this crystal. As its lengths go from 85% to 102%, their change moves D3's energy by 76 meV per atom, by the program s-dftd3. In our tests of HSE06+D3, crystals in which it moved by over 8 meV per atom typically came out 2% larger in volume than in r²SCAN+rVV10, and others 3% smaller. So this cell and its energy may be false.", "Magnetism: antiferromagnetic, with no net moment. Spins are opposed in all of the Mn–Mn pairs at 2.89 Å and in all at 2.92 Å. The spins form alternating (100) layers, 1.7 to 4.8 Å apart. The moments within atomic spheres, whose radii are about 0.4 of each atom's shortest bond and so grow with it, are Mn ±3.96 μB.", "This is the lowest state found from ten collinear starts. On the structure to which parallel spins first relaxed, rougher runs with fewer k-points give the states these energies in meV per Mn, by the share of Mn–Mn pairs that are opposed: 2/3 at 2.86 Å, 1/3 at 4.92 Å and 1/3 at 5.49 Å, −275; 2/3 at 2.86 Å, none at 4.92 Å and 1/3 at 5.49 Å, −268; 2/3 at 2.86 Å, 1/3 at 4.92 Å and 2/3 at 5.49 Å, −266; 2/3 at 2.86 Å, none at 4.92 Å and 2/3 at 5.49 Å, −251; this order (all at 2.86 Å, all at 4.92 Å and all at 5.49 Å), −235; parallel, 0. With each relaxed and with the full k-points, this state lies 324 meV per Mn below parallel spins. The order that is lowest in the list ends 2.2 meV per Mn above this one. The list leaves out further states, from −234 up.", "Parallel spins gain 139 meV per Mn by a distortion that changes the crystal's symmetry, to which an opposed order led, and the comparison allows for that.", "Band gap (r²SCAN+D3): none, or under 0.05 eV, as the valence and conduction bands touch or nearly do. The density of states at the Fermi level, averaged over about 0.1 eV, is 0.05 per eV per atom."], "on_the_method": {"caveats": ["D3's coefficients for Mn aren't steady in this crystal. As its lengths go from 85% to 102%, their change moves D3's energy by 76 meV per atom, by the program s-dftd3. In our tests of HSE06+D3, crystals in which it moved by over 8 meV per atom typically came out 2% larger in volume than in r²SCAN+rVV10, and others 3% smaller. So this cell and its energy may be false.", "D3's coefficients change steeply with this crystal's size, which may have given it a false cell, energy, modulus or magnetic order."]}}, "run_times": {"this_calculation": ["The learned potential PET-OMat, first guess at the structure, which DFT may not use (5 atoms): 8 s on 4 vCPUs (AMD EPYC).", "r²SCAN+D3 single point, 8 runs (spin-polarised): from 6 s (5 atoms, 450 k-points, light settings) to 13 s (5 atoms, 1,125 k-points) on 4 vCPUs, summing to 67 s.", "r²SCAN+D3 single point, 14 runs (spin-polarised): from 6 s (10 atoms, 288 k-points, light settings) to 72 s (20 atoms, 256 k-points) on 16 vCPUs, summing to 5.9 min.", "r²SCAN+D3 relaxation, 10 runs (spin-polarised): from 5 s (5 atoms, 450 k-points, 2 steps) to 75 s (20 atoms, 105 k-points, 7 steps) on 16 vCPUs, summing to 4.5 min.", "r²SCAN+D3 single point with band energies, 3 runs (10 atoms, 480 k-points, spin-polarised): from 21 s (bands at 15 k-points) to 70 s (bands at 345 k-points) on 16 vCPUs, summing to 2.3 min.", "s-dftd3, D3 dispersion energies at several volumes (20 atoms): 1 s on 4 vCPUs (AMD EPYC).", "Together these used 3.5 vCPU-hours."]}}